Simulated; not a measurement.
{"material": "R-3m PtCoO₂(01-12) on P6₃/mmc PdTe(10-10)", "family": "joints between two conductors", "design": {"substrate": "PdTe", "film": "PtCoO2", "fit": 1}, "method": "One abrupt interface between two stoichiometric slabs in vacuum, at 0 K, with the film strained to the substrate. Indices are on the axes of each space group's standard setting. Each crystal was relaxed beforehand in r²SCAN+rVV10 in VASP. The learned potential PET-MAD ranked its faces and endings, and with D3 chose the arrangement, and but for magnetic metals and some other magnets set the film's thinning and inner displacements and each slab's far face, which DFT holds as they are. r²SCAN+rVV10 in our DFT code (PAW, 480 eV, dipole correction) relaxed up to 6 Å on each side of the interface, and the same atoms of each slab alone, for up to three pairs of endings. The values are those of the pair with the highest work of separation less the cost of its two cuts, which is the potential's less what the bare slabs gain in DFT.", "check_against_measurements": {"summary": "The works were compared with published values for 30 pairs. The 6 pairs of solid elements, whose values rest on estimated surface energies, were 0.27 J/m² off (root mean square), but the 24 of a metal on a carbide, nitride or boride, mostly measured as liquid drops and then raised by 28% (the median by which the solid metals' calculated surface energies exceed their liquids' measured surface tensions), were 1.3 J/m² too high on average, and their differences hardly beat predicting none (1.15 against 1.26 J/m²). The work functions of 41 faces, nearly all of elements, were 0.31 eV off, and 0.11 eV too low on average. Works between other compounds, and the distance, are unchecked. About a fifth of the library was added after this comparison: most of its magnets, ordered alloys and semimetals, every crystal of over 24 atoms, and those with Pr, Nd or a noble gas.", "properties": {"work of separation": {"bar": "missed, with an error in a change of 1.18 J/m², against a bar of 0.45 and 1.44 for predicting no change", "least_change_taken_as_resolved": "1.45 J/m²"}, "contact potential": {"bar": "missed, with an error in a change of 0.41 eV, against a bar of 0.30 and 0.82 for predicting no change", "least_change_taken_as_resolved": "0.45 eV"}}}, "warnings": ["Nothing tests how far the two crystals would react in time, or whether this interface could be grown. Other faces, endings or oxygen contents can give very different values."], "substrate": {"formula": "PdTe", "space_group": "P6_3/mmc", "lattice_lengths_A": [4.17, 4.17, 5.708], "face": "(10-10)", "cells_in_the_ending": 1, "outer_planes_before_relaxing": "Te, Pd₂ at 1.2 Å, Te at 2.4 Å", "on_the_relaxed_bare_face": "each element's outermost atom lies at a depth of 0.0 Å for Te and 1.2 Å for Pd", "bare_work_function_eV": 4.97}, "film": {"formula": "PtCoO2", "space_group": "R-3m", "lattice_lengths_A": [2.815, 2.815, 17.819], "face": "(01-12)", "cells_in_the_ending": 1, "outer_planes_before_relaxing": "O, PtCo at 0.5 Å, O at 1.1 Å, O at 2.4 Å", "on_the_relaxed_bare_face": "each element's outermost atom lies at a depth of 0.0 Å for O, 0.5 Å for Co and 0.5 Å for Pt", "note": "The lattice lengths are the unstrained crystal's, and the bare levels the strained film's.", "bare_work_function_eV": 5.01}, "fit": "4 cells of PtCoO₂(01-12) on 3 of PdTe(10-10), with [2-1-10] along [0001], in 71.4 Å² and 128 atoms; the film is strained by +1.6% and +1.4% in the plane and −1.0% along its normal", "values": {"work_of_separation_J_per_m2": 1.02, "shortest_distance_across_A": 2.49, "contact_potential_eV": 0.03}, "standard_errors": {}, "definitions": {"work_of_separation_J_per_m2": "The energy to part the interface into two relaxed slabs, with the film still strained.", "shortest_distance_across_A": "The shortest distance between an atom of the substrate and one of the film.", "contact_potential_eV": "The film's work function less the substrate's, on the bare faces that join."}, "search": ["the learned potential PET-MAD, with D3's dispersion, relaxed 32 placings, and has a work of separation of 1.07 J/m² for this one", "PdTe ends, before relaxing and in one cell of its face, in Te, Pd₂ at 1.2 Å, Te at 2.4 Å", "PtCoO₂ ends, before relaxing and in one cell of its face, in O, PtCo at 0.5 Å, O at 1.1 Å, O at 2.4 Å"], "other_endings": [], "bonding": "shortest distance across 2.49 Å (Co–Te, the film's atom first); contacts within 1.17 times their covalent radii and 0.7 Å of both atoms' shortest: Co–Te 2.8 per nm² at 2.49–2.81 Å, Pt–Te 5.6 per nm² at 2.73–2.84 Å", "structure": {"cell_A": [[0.0, 5.708, 0.0], [-12.51, 0.0, 0.0], [0.0, 0.0, 38.4]], "symbols": "Te Pd Pd Te Te Pd Pd Te Te Pd Pd Te Te Pd Pd Te Te Pd Pd Te Te Pd Pd Te Te Pd Pd Te Te Pd Pd Te Te Pd Pd Te Te Pd Pd Te Te Pd Pd Te Te Pd Pd Te O Co Pt O O Co Pt O O Co Pt O O Co Pt O O Co Pt O O Co Pt O O Co Pt O O Co Pt O O Co Pt O O Co Pt O O Co Pt O O Co Pt O O Co Pt O O Co Pt O O Co Pt O O Co Pt O O Co Pt O O Co Pt O O Co Pt O O Co Pt O", "substrate_atoms": 48, "positions_from_the_learned_potential_A": [[-8.33, 1.41, 6.7], [-6.25, 0.01, 7.91], [-6.25, 2.82, 7.9], [-4.16, 4.27, 8.92], [-6.25, 1.42, 10.3], [-8.34, 5.69, 11.43], [-8.34, 2.86, 11.43], [-6.26, 4.28, 12.63], [-8.34, 1.43, 13.83], [-6.31, 0.01, 15.04], [-6.32, 2.85, 15.05], [-4.2, 4.29, 16.03], [-6.32, 1.43, 17.51], [-8.33, 5.68, 18.8], [-8.34, 2.89, 18.8], [-5.87, 4.29, 19.75], [-4.16, 1.41, 6.7], [-2.08, 0.01, 7.91], [-2.08, 2.82, 7.9], [-12.5, 4.27, 8.92], [-2.08, 1.42, 10.3], [-4.17, 5.69, 11.43], [-4.17, 2.86, 11.43], [-2.08, 4.28, 12.63], [-4.17, 1.43, 13.83], [-2.06, 0.0, 14.98], [-2.06, 2.86, 14.98], [-12.46, 4.28, 16.17], [-2.02, 1.43, 17.36], [-4.13, 0.05, 18.39], [-4.14, 2.82, 18.39], [-2.23, 4.28, 19.47], [-12.5, 1.41, 6.7], [-10.42, 0.01, 7.91], [-10.42, 2.82, 7.9], [-8.34, 4.27, 8.92], [-10.42, 1.42, 10.3], [-12.51, 5.69, 11.43], [-0.0, 2.86, 11.43], [-10.43, 4.28, 12.63], [-12.51, 1.43, 13.83], [-10.39, 0.01, 15.09], [-10.39, 2.84, 15.11], [-8.36, 4.28, 16.38], [-10.36, 1.43, 17.62], [-12.49, 0.0, 18.56], [-12.49, 2.85, 18.57], [-10.68, 4.29, 19.98], [-6.38, 5.71, 31.7], [-5.29, 4.28, 31.22], [-8.28, 0.0, 31.18], [-4.03, 0.0, 30.81], [-5.66, 4.28, 29.42], [-4.49, 0.0, 28.96], [-7.63, 4.28, 28.91], [-3.34, 4.28, 28.45], [-4.99, 0.0, 27.13], [-3.83, 4.28, 26.63], [-6.95, 0.0, 26.63], [-2.67, 0.0, 26.13], [-4.31, 4.28, 24.8], [-3.15, 5.71, 24.29], [-6.28, 4.28, 24.35], [-8.23, 4.28, 23.83], [-3.61, 0.0, 22.43], [-8.69, 4.28, 22.0], [-5.63, 0.04, 22.01], [-7.59, 0.03, 21.52], [-0.13, 5.71, 31.7], [-11.54, 4.28, 31.22], [-2.03, 0.0, 31.18], [-10.29, 0.0, 30.81], [-11.91, 4.28, 29.42], [-10.75, 0.0, 28.96], [-1.37, 4.28, 28.91], [-9.59, 4.28, 28.45], [-11.24, 0.0, 27.13], [-10.08, 4.28, 26.63], [-0.7, 0.0, 26.63], [-8.92, 0.0, 26.14], [-10.56, 4.28, 24.81], [-9.39, 0.0, 24.32], [-0.03, 4.28, 24.36], [-1.99, 4.28, 23.84], [-9.86, 0.02, 22.5], [-2.36, 4.28, 21.96], [-11.83, 0.04, 22.05], [-1.24, 0.04, 21.57], [-6.38, 2.85, 31.7], [-5.29, 1.43, 31.22], [-8.28, 2.86, 31.18], [-4.03, 2.85, 30.81], [-5.66, 1.43, 29.42], [-4.49, 2.86, 28.96], [-7.63, 1.43, 28.91], [-3.34, 1.43, 28.45], [-4.99, 2.86, 27.13], [-3.83, 1.43, 26.63], [-6.95, 2.86, 26.63], [-2.67, 2.86, 26.13], [-4.31, 1.43, 24.8], [-3.15, 2.86, 24.29], [-6.26, 1.43, 24.31], [-8.23, 1.43, 23.84], [-3.61, 2.85, 22.42], [-8.66, 1.43, 22.03], [-5.63, 2.82, 22.0], [-7.59, 2.82, 21.51], [-0.13, 2.85, 31.7], [-11.54, 1.43, 31.22], [-2.03, 2.86, 31.18], [-10.29, 2.85, 30.81], [-11.91, 1.43, 29.42], [-10.75, 2.86, 28.96], [-1.37, 1.43, 28.91], [-9.59, 1.43, 28.45], [-11.24, 2.86, 27.13], [-10.08, 1.43, 26.63], [-0.7, 2.86, 26.63], [-8.92, 2.86, 26.14], [-10.56, 1.43, 24.81], [-9.39, 2.86, 24.32], [-0.01, 1.43, 24.32], [-1.98, 1.43, 23.83], [-9.86, 2.84, 22.5], [-2.37, 1.43, 22.03], [-11.84, 2.82, 22.05], [-1.24, 2.81, 21.56]], "relaxed_positions_A": [[-8.33, 1.41, 6.7], [-6.25, 0.01, 7.91], [-6.25, 2.82, 7.9], [-4.16, 4.27, 8.92], [-6.25, 1.42, 10.3], [-8.34, 5.69, 11.43], [-8.34, 2.86, 11.43], [-6.26, 4.28, 12.63], [-8.34, 1.43, 13.83], [-6.32, 0.01, 15.04], [-6.32, 2.85, 15.04], [-4.2, 4.28, 16.03], [-6.34, 1.43, 17.53], [-8.38, 5.68, 18.71], [-8.39, 2.88, 18.71], [-5.89, 4.28, 19.73], [-4.16, 1.41, 6.7], [-2.08, 0.01, 7.91], [-2.08, 2.82, 7.9], [-12.5, 4.27, 8.92], [-2.08, 1.42, 10.3], [-4.17, 5.69, 11.43], [-4.17, 2.86, 11.43], [-2.08, 4.28, 12.63], [-4.17, 1.43, 13.83], [-2.07, 0.0, 15.0], [-2.07, 2.85, 15.0], [-12.48, 4.28, 16.16], [-2.03, 1.43, 17.4], [-4.16, 0.05, 18.37], [-4.16, 2.81, 18.37], [-2.27, 4.28, 19.46], [-12.5, 1.41, 6.7], [-10.42, 0.01, 7.91], [-10.42, 2.82, 7.9], [-8.34, 4.27, 8.92], [-10.42, 1.42, 10.3], [-12.51, 5.69, 11.43], [-0.0, 2.86, 11.43], [-10.43, 4.28, 12.63], [-12.51, 1.43, 13.83], [-10.4, 0.01, 15.07], [-10.4, 2.84, 15.07], [-8.37, 4.28, 16.31], [-10.39, 1.43, 17.6], [-12.51, -0.0, 18.55], [-12.5, 2.86, 18.55], [-10.62, 4.28, 19.96], [-6.38, 5.71, 31.71], [-5.28, 4.28, 31.24], [-8.28, 0.0, 31.2], [-4.03, 0.0, 30.83], [-5.65, 4.28, 29.44], [-4.49, 0.0, 28.97], [-7.62, 4.28, 28.92], [-3.33, 4.28, 28.46], [-4.98, 0.0, 27.14], [-3.82, 4.28, 26.65], [-6.95, 0.0, 26.65], [-2.65, 0.0, 26.15], [-4.31, 4.28, 24.82], [-3.14, 5.7, 24.3], [-6.27, 4.28, 24.37], [-8.21, 4.28, 23.85], [-3.6, -0.0, 22.45], [-8.69, 4.28, 22.0], [-5.63, 0.03, 22.03], [-7.58, 0.04, 21.53], [-0.12, 5.71, 31.71], [-11.54, 4.28, 31.24], [-2.02, 0.0, 31.2], [-10.28, 0.0, 30.83], [-11.91, 4.28, 29.44], [-10.75, 0.0, 28.97], [-1.37, 4.28, 28.92], [-9.59, 4.28, 28.46], [-11.24, 0.0, 27.14], [-10.08, 4.28, 26.65], [-0.69, 0.0, 26.65], [-8.91, 0.0, 26.16], [-10.56, 4.28, 24.83], [-9.38, 0.0, 24.33], [-0.03, 4.28, 24.38], [-1.97, 4.28, 23.85], [-9.85, 0.02, 22.53], [-2.36, 4.28, 21.95], [-11.83, 0.03, 22.07], [-1.23, 0.05, 21.57], [-6.38, 2.85, 31.71], [-5.28, 1.43, 31.24], [-8.28, 2.86, 31.2], [-4.03, 2.85, 30.83], [-5.65, 1.43, 29.44], [-4.49, 2.86, 28.97], [-7.62, 1.43, 28.92], [-3.33, 1.43, 28.46], [-4.98, 2.86, 27.14], [-3.82, 1.43, 26.65], [-6.95, 2.86, 26.65], [-2.65, 2.86, 26.15], [-4.3, 1.43, 24.81], [-3.14, 2.86, 24.3], [-6.25, 1.43, 24.32], [-8.22, 1.43, 23.85], [-3.6, 2.86, 22.45], [-8.65, 1.43, 22.04], [-5.63, 2.83, 22.03], [-7.58, 2.82, 21.53], [-0.12, 2.85, 31.71], [-11.54, 1.43, 31.24], [-2.02, 2.86, 31.2], [-10.28, 2.85, 30.83], [-11.91, 1.43, 29.44], [-10.75, 2.86, 28.97], [-1.37, 1.43, 28.92], [-9.59, 1.43, 28.46], [-11.24, 2.86, 27.14], [-10.08, 1.43, 26.65], [-0.69, 2.86, 26.65], [-8.91, 2.86, 26.16], [-10.56, 1.43, 24.82], [-9.38, 2.86, 24.33], [-0.01, 1.43, 24.33], [-1.97, 1.43, 23.84], [-9.85, 2.84, 22.53], [-2.35, 1.43, 22.04], [-11.83, 2.83, 22.07], [-1.23, 2.81, 21.57]], "largest_force_eV_per_A": 0.022}, "run_times": ["structure search with the learned potential PET-MAD and D3 (128 atoms): 261 s on 16 vCPUs (AMD EPYC).", "r²SCAN+rVV10 relaxation of a slab in our DFT code, 3 runs (48 to 128 atoms): 86 to 745 s each on 16 vCPUs (Intel Xeon).", "r²SCAN+rVV10 single point of a slab in our DFT code, 3 runs (48 to 128 atoms): 109 to 734 s each on 16 vCPUs (Intel Xeon)."]}